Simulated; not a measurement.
{"formula": "PdPtGe", "space_group": "F-43m", "property": "relaxed structure and formation energy", "method": {"name": "r²SCAN", "program": "our DFT code", "known_error": "On alloys and other crystals with few anions or none in our tests, it missed measured formation enthalpies by 0.05 eV per atom and volumes by 1.5% on average. Its competing phases and elements may have used any of our builds. Put on one zero, their energies agreed within 0.13 meV per atom in nine of ten, but about one magnetic run in fifty ended in another state."}, "notes": ["A learned potential took the relaxation's first steps, and DFT finished it. No distortion of lower symmetry was looked for, except any that an order of spins or orbitals brings, so the crystal may be unstable against one.", "The values with spin–orbit coupling rest on a further run, with no atom moved. All the others leave it out. In our tests on six compounds, our DFT code and VASP differed by 0.01 eV per atom on average in the coupling's effect on the formation energy.", "The hull is built from a list of measured and predicted phases of these elements, in the same method. Most of those were relaxed by a learned potential and then loosely by DFT, which in a few left the potential's cell as it was.", "In our tests the cohesive energies of 22 transition metals missed by 0.4 eV per atom on average, and a compound carries its elements' errors in proportion.", "The states at the Fermi level are averaged over about 0.1 eV.", "The formation energy is relative to fcc Pd (ferromagnetic in r²SCAN, unlike the real metal; the moments lower that metal by about 10 meV per Pd atom), fcc Pt and diamond Ge."], "structure": {"cell": {"a": 5.824}, "sites": [["Pd", "4a", 0, 0, 0], ["Pt", "4b", 0.5, 0.5, 0.5], ["Ge", "4c", 0.25, 0.25, 0.25]], "relaxed_in": "r²SCAN", "before_relaxation": {"source": "a calculated one from the Alexandria database", "space_group": "F-43m", "cell": {"a": 5.878}, "sites": [["Pd", "4a", 0, 0, 0], ["Pt", "4b", 0.5, 0.5, 0.5], ["Ge", "4c", 0.25, 0.25, 0.25]]}}, "values": {"formation_energy_eV_per_atom": -0.443, "energy_above_hull_meV_per_atom": 54, "cohesive_energy_eV_per_atom": 5.0, "band_gap_eV": 0.0, "states_at_fermi_level_per_eV_per_atom": 0.5, "unenhanced_sommerfeld_coefficient_mJ_per_K2_per_mol_of_atoms": 1.17, "density_g_per_cm3": 12.58, "volume_Å3_per_atom": 16.46, "magnetic_order": "none", "formation_energy_with_spin_orbit_eV_per_atom": -0.419, "band_gap_with_spin_orbit_eV": 0.0, "states_at_fermi_level_with_spin_orbit_per_eV_per_atom": 0.48, "dimensions_of_bonding": 3, "is_polar": false, "nearest_neighbours_Å": {"Pd–Ge": 2.52, "Pt–Ge": 2.52}, "neighbours": {"Pd": "4 Ge at 2.52 Å and 6 Pt at 2.91 Å", "Pt": "4 Ge at 2.52 Å and 6 Pd at 2.91 Å", "Ge": "4 Pt at 2.52 Å and 4 Pd at 2.52 Å"}, "lowest_mixture_of_other_formulas": [{"formula": "Pd2Ge", "space_group": "P-62m", "share_of_atoms": 0.5, "formation_energy_eV_per_atom": -0.522, "structure_is_from": "the Materials Project"}, {"formula": "Pt2Ge", "space_group": "I4/mmm", "share_of_atoms": 0.5, "formation_energy_eV_per_atom": -0.428, "structure_is_by_analogy": true}], "energy_above_that_mixture_meV_per_atom": 31}, "notes_on_the_results": {"notes": ["The crystal lies 54 meV per atom above another structure of this formula, one from Alexandria in space group P-62m. That structure has a formation energy of −0.497 eV per atom and 15.3 Å³ per atom, and is listed with 9 atoms in its primitive cell. On its own mesh of k-points, that structure's gap is zero in r²SCAN.", "No lower state came from starting with parallel spins."]}, "run_times": {"relaxation_and_ground_state": ["The learned potential PET-MAD, first guess at the structure, which DFT may not use (3 atoms): 10 s on 4 vCPUs (AMD EPYC).", "Our DFT code, r²SCAN single point, 4 runs (3 atoms): from 6 s (9×9×9 k-mesh, light settings) to 9 s (9×9×9 k-mesh, spin-polarised, light settings) on 4 vCPUs (Intel Xeon), summing to 30 s.", "Our DFT code, r²SCAN relaxation, 2 runs (3 atoms, 5 steps): 9 s (9×9×9 k-mesh) and 21 s (16×16×16 k-mesh) on 4 vCPUs (Intel Xeon).", "Our DFT code, r²SCAN single point with band energies (3 atoms, 1,024 k-points, bands at 145 k-points): 12 s on 4 vCPUs (Intel Xeon).", "Our DFT code, r²SCAN single point with density of states (3 atoms, 14×14×14 k-mesh): 16 s on 4 vCPUs (Intel Xeon).", "Our DFT code, r²SCAN+SOC single point with density of states (3 atoms, 14×14×14 k-mesh): 32 s on 4 vCPUs (Intel Xeon).", "Together these used 8.7 vCPU-minutes."]}}